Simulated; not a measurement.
{"fragment": "HCHO", "formula": "CH2O", "face": "ScSi(010)", "about": "Part of a network of reactions for the thermal atomic layer deposition of ScSi on itself. The slab was cut from the crystal at rev-vdW-DF2's lattice (a = 3.975, b = 9.870, c = 3.658 Å), and is 7.6 Å thick, with its lowest 50% of atoms held and Sc and Si outermost. In rev-vdW-DF2 it had the lowest surface energy of 26 endings of 9 low-index faces that aren't polar, each in its smallest cell, at chemical potentials midway between those of the film's equilibria with its two neighbouring solids. In rev-vdW-DF2's tests of this slab with Cl, CO and an adatom, a finer k-mesh than the energies' moved an energy of adsorption by up to 0.01 eV (0.6%), a wider cell (where the site was the same) by 0.007 eV (0.3%), and more held layers by 0.02 eV (1.1%), where the percentages are of those energies' mean size. Its low work function can bring the program's warning of density in the vacuum, but 7.5 Å more vacuum moved the energies of HN(CH₃)₂, CH₃ and Br by at most 0.001 eV (0.1% of their binding).", "method": "Plane-wave PAW DFT. rev-vdW-DF2 made the structures and vibrations, from starts that learned potentials proposed, and r²SCAN+rVV10, optB88-vdW and RPBE are single points on those structures. optB88-vdW is close kin to rev-vdW-DF2, so their agreement shows little, and RPBE has no dispersion, so it binds large fragments too weakly. A star marks what is adsorbed. Each fragment is alone in its cell on a clean face, where a film that grows is crowded and rough. Energies are electronic, with no zero-point energy unless they say so. The slab is Sc32Si32, with its lowest 32 atoms held, in a cell of 1.16 nm² by 25 Å, with a dipole correction. Its k-mesh is 2×2 shifted for structures and 3×3 for energies, which are extrapolated from a Gaussian smearing of 0.2 eV. Each energy had a search for lower electronic states. rev-vdW-DF2's also tested for a magnet, and the other methods have spin only where it found one. Free molecules and solids were relaxed in rev-vdW-DF2 too, in cells and meshes of their own, and each method has one cutoff for them and the slab. Atoms count as bonded within 1.22 times the sum of their covalent radii plus 0.1 Å, and hollows of different stacking aren't told apart. Wavenumbers are with the slab held still, so by the reduced mass the stretch of a bond to one of its atoms is too low, by up to about half where that atom is much the lighter.", "search": "The learned potential PET-MAD relaxed 40 starts, which were made by docking it at random sites. It then tried 16 changes to the lowest. Another learned potential relaxed 96 more starts. DFT relaxed 4 of the proposed structures.", "known_errors": ["Against 9 binding energies of H, O and small molecules on Ru, Rh and Ir, derived from measurements, the mean absolute error was 0.33 eV (29% of the mean size) in rev-vdW-DF2, 0.49 (43%) in r²SCAN+rVV10, 0.33 (29%) in optB88-vdW and 0.29 (25%) in RPBE. In rev-vdW-DF2, all of them were too strong. RPBE's error is mostly that of NH₃ and two alkanes, which it binds too weakly or not at all. In rev-vdW-DF2, 7 differences between them of over 0.2 eV (0.61 on average) were 25% off, and 100% had the right sign. So rev-vdW-DF2 missed our pass mark (0.2 eV and 25%, with differences under 50% off and 85% right in sign). Trends between faces are barely tested. No measured case had a halogen, a precursor or a large ligand, or was on Mo or a compound.", "A random 75 early fragments were searched again, about three times as hard and from another seed. In rev-vdW-DF2 that found a state over 0.1 eV lower (3% of a mean formation energy) in 6 of them, by at most 0.8 eV. The larger ones among them had had about 50 to 65 starts on PET-MAD, where later ones have 112."], "adsorption_energy_eV": {"reaction": "HCHO(g) → HCHO*", "rev-vdW-DF2": -2.14, "r²SCAN+rVV10": -2.3, "optB88-vdW": -2.22, "RPBE": -1.61, "range": "0.69 eV, 33% of their mean size (0.16 eV without RPBE)", "signs": "agree"}, "formation_energy_eV": {"reaction": "CH4(g) + H2O(g) → HCHO* + 2 H2(g)", "rev-vdW-DF2": 0.19, "r²SCAN+rVV10": 0.31, "optB88-vdW": 0.05, "RPBE": 0.76, "range": "0.71 eV, 217% of their mean size (0.26 eV without RPBE)", "signs": "agree"}, "desorption": {"about": "Whole, by detailed balance with an ideal gas, assuming that every collision sticks with no barrier, on 15 sites a nm². It may react sooner. The adsorbate's atoms vibrate harmonically on a rigid slab, with imaginary modes and those under 50 cm⁻¹ raised to that, which understates the entropy of what is loosely bound.", "°C": [200, 300, 400], "rev-vdW-DF2_zero_point_change_on_adsorbing_eV": 0.03, "free_energy_of_adsorption_at_10_Pa_eV": {"rev-vdW-DF2": [-0.92, -0.67, -0.42], "r²SCAN+rVV10": [-1.08, -0.82, -0.58], "optB88-vdW": [-0.99, -0.74, -0.49], "RPBE": [-0.39, -0.13, 0.11]}, "log10_rate_constant_per_s": {"rev-vdW-DF2": [-5.6, -1.7, 1.0], "r²SCAN+rVV10": [-7.3, -3.1, -0.2], "optB88-vdW": [-6.4, -2.4, 0.4], "RPBE": [0.1, 2.9, 4.9], "range": [7.4, 6.0, 5.1], "range_without_RPBE": [1.7, 1.4, 1.2]}}, "in_rev-vdW-DF2": {"bonded": "C to 2 Sc; O to 1 Sc", "bonds_to_the_slab_Å": {"C1–Sc(s)": [2.26, 2.37], "O4–Sc(s)": [1.96]}, "own_bonds_Å": {"C1–H2": 1.13, "C1–H3": 1.13, "C1–O4": 1.37}, "bader_charge_e": -1.1, "bader_charges_e": {"C1": 0.12, "H2": -0.06, "H3": -0.06, "O4": -1.11}, "work_function_eV": {"clean": 2.93, "with_it": 3.56}, "d_band_centre_of_the_bonded_atoms_when_clean_eV": 1.38, "largest_move_of_a_slab_atom_Å": 0.42, "wavenumbers_cm-1": "94 188 209 344 441 535 975 1103 1125 1378 2624 2673", "poses_and_their_eV_above_it_on_the_structures_mesh": [["C to 2 Sc; O to 1 Sc", 0.0], ["C to 1 Sc; O to 2 Sc", 0.0], ["C to 2 Sc; O to 1 Sc", 0.13], ["C to 1 Sc; O to 2 Sc", 0.24]], "structure_Å": "C1 0.00 0.00 1.90; H2 -0.29 1.04 2.25; H3 1.06 -0.21 2.25; O4 -0.90 -0.98 2.26; Sc(s) 0.98 1.07 0.17; Sc(s) -1.21 -1.32 0.35"}, "run_times": ["a search for a fragment's poses with the learned potential PET-MAD (68 atoms): 114 s on 16 vCPUs (AMD EPYC).", "relaxations with a learned potential, and not DFT (68 atoms): 12 s on one shared H100.", "rev-vdW-DF2 relaxation of a slab, 5 runs (64 to 68 atoms): 32 to 136 s each on 16 vCPUs (AMD EPYC, Intel Xeon).", "rev-vdW-DF2 single point on a slab, with a search for lower electronic states, 4 runs (64 to 68 atoms): 26 to 361 s each on 16 vCPUs (AMD EPYC, Intel Xeon).", "r²SCAN+rVV10 single point on a slab, with a search for lower electronic states, 2 runs (64 to 68 atoms): 99 to 233 s each on 16 vCPUs (AMD EPYC, Intel Xeon).", "optB88-vdW single point on a slab, with a search for lower electronic states, 2 runs (64 to 68 atoms): 34 to 56 s each on 16 vCPUs (AMD EPYC, Intel Xeon).", "RPBE single point on a slab, with a search for lower electronic states, 2 runs (64 to 68 atoms): 45 to 48 s each on 16 vCPUs (AMD EPYC, Intel Xeon).", "rev-vdW-DF2 force constants of an adsorbate by finite differences in the DFT code (68 atoms): 325 s on 16 vCPUs (Intel Xeon)."]}